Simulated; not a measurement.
{"formula": "Ca3Ga2Sn2", "space_group": "C2/m", "property": "Bader charges", "method": {"name": "r²SCAN, with Bader's analysis of the density", "program": "our DFT code", "known_error": "In our tests on over 100 crystals, our DFT code's and VASP's mean charges of an element differed by 0.01 e in the median, and by about 0.3 e at most, in perchlorates, where our DFT code's match a calculation with all the electrons."}, "notes": ["A Bader charge is not an oxidation state: in a salt it's usually smaller, and in an alloy it also counts how the atoms share the space.", "Our own script averages the atoms' charges, and gives any maximum of the density on a bond between two like atoms of a non-metal or metalloid to those atoms.", "Electrons between the atoms, as in an electride, count as an atom's unless the density has a maximum there.", "The values leave out spin–orbit coupling."], "caution": "The crystal's structure or ground state is in some doubt; see the notes after the results.", "structure": {"cell": {"a": 11.476, "b": 4.407, "c": 8.22, "beta": 114.68}, "sites": [["Ca", "2a", 0, 0, 0], ["Ca", "4i", 0.1808, 0, 0.6435], ["Ga", "4i", 0.3052, 0, 0.0549], ["Sn", "4i", 0.4674, 0, 0.6617]], "relaxed_in": "r²SCAN", "starting_structure": "a calculated one from the Alexandria database"}, "values": {"mean_charges_e": {"Ca": 1.37, "Ga": -0.77, "Sn": -1.29}, "mean_basin_volumes_Å3": {"Ca": 15.7, "Ga": 28.1, "Sn": 42.9}}, "ground_state": {"method": "r²SCAN", "program": "our DFT code", "energy_above_hull_meV_per_atom": 37, "magnetic_order": "none"}, "notes_on_the_results": {"notes": ["The remaining notes are on the crystal's structure and ground state.", "Another structure of this formula, one from OQMD in space group Immm, lies 27 meV per atom below the crystal."]}, "run_times": {"this_property": ["Our DFT code, r²SCAN single point with Bader charges (7 atoms, 480 k-points): 13 s on 16 vCPUs (Intel Xeon)."]}}